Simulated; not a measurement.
{"step": "Si–H → H in one of that atom's back bonds, in a cell of charge −1", "site": "a dangling bond on Si, backed by two Ge and one O", "place": "0.4 Å into the Si₀.₇₅Ge₀.₂₅ from interface 4, the lower (001) face of Si₀.₇₅Ge₀.₂₅ under SiO₂", "stack": "HfO₂/SiO₂ on Si₀.₇₅Ge₀.₂₅(001)", "series": ["H that leaves one passivated site, to end in a back bond (at H114, a dangling bond on Si, backed by two Ge and one O) in a stack of HfO₂/SiO₂ on Si₀.₇₅Ge₀.₂₅(001), by the charge", "the step X–H → H in one of that atom's back bonds, in a cell of charge −1 (X is the site's own atom), at the dangling bonds in a stack of HfO₂/SiO₂ on Si₀.₇₅Ge₀.₂₅(001)"], "model": "The clean cell has 289 atoms and is 10.9 × 10.9 Å in the plane. It repeats 16 Å of Si₀.₇₅Ge₀.₂₅, 6 Å of amorphous SiO₂, 10 Å of amorphous HfO₂ and 6 Å of amorphous SiO₂, with no vacuum. The cell is a periodic stack of 16 Å of Si₀.₇₅Ge₀.₂₅(001), at Si's r²SCAN lattice in the plane, and 10 Å of amorphous HfO₂, of about 9.5 g/cm³, with 6 Å of amorphous SiO₂ between them on each side. The alloy is ordered, and its outermost plane on each face is all Si. The channel's two faces have 24 Si–O and 4 Si–H bonds, and 2 Si–Si between their own atoms. The film has just enough oxygen to close every shell. The learned potentials NEP89 and PET-MAD melted the film and cooled it over about 160 ps, with restraints that kept the faces' chosen bonds, the layers and a small dipole, and kept it from crystallising. It was chosen from several such quenches for a clean gap and a weak field in the channel, in r²SCAN, as HfO₂/SiO₂ on Si(001), whose elements were then changed. r²SCAN made and undid 12 defects in it, to let it settle, and relaxed its atoms and its period. A real interface has many local structures, and this is only one model.", "method": "Plane-wave PAW DFT in our DFT code, with waves that fade out about a cutoff of 510 eV and end at 561, the one k-point (¼, ¼, ¼) and 0.01 eV of Gaussian smearing. A model of springs sketched routes for this step, with its possible partners and the sides from which they meet. A learned potential followed those, and proposed 2 routes. The meta-GGA r²SCAN took a single point at each one's top, and relaxed the ends of each, with all atoms free in a fixed lattice. It ran a climbing-image nudged elastic band of five inner images on 1 of them. The screened hybrid HSE06 then relaxed that route's ends and band again. The values in the double range-separated hybrid HISS are single points on HSE06's structures. A charge's periodic images are removed by this study's own solution of Komsa and Pasquarello's model for layered dielectrics. A band edge is the bulk's in the same functional, lined up by the potential in its layer. Every functional's start, top and end were solved with a search for lower electronic states. This is one step at one site of one model, and another mechanism can be lower. The energies have no vibrations, tunnelling or temperature.", "known_errors": "Against 10 measured activation energies of H₂'s reaction with dangling bonds and of the H's loss, with zero-point terms, HSE06 was 0.35 eV off on average (16% of their size). That missed our marks, but beat predicting no change between like cases. The others' mean misses were: HISS 0.36 eV (17%), r²SCAN 0.39 eV (18%). At the Si and Ge of a channel, its barriers counted from H₂ in the gas were on average 0.33 eV too low (21%), and its energies to free an H atom 0.48 eV too high (18%). Some of the measured barriers count from H₂ dissolved in the oxide, which could move that first error by 0.1 eV (6%) either way. Those are all in Si, SiGe, SiC or SiO₂, and no other material's, passivant's or step's energy was checked. This stack's HSE06 barrier for holes from amorphous HfO₂ into amorphous SiO₂, as a mean over its interfaces, is 0.54 eV (53%) under the median of 2 laboratories' measurements. In 162 cases drawn at random, a wider search from another seed found a top over 0.1 eV lower in r²SCAN for 11, by up to 1.05 eV (65% of its barrier). In 124 cases, VASP's r²SCAN barrier on the same structures differed by 0.01 eV on average (0.9%).", "notes": ["In HSE06, HISS and r²SCAN the start has an electron in the stack's own bands, or on atoms further from the site. Its energy then may depend on this thin cell, so no barrier or reaction energy uses it.", "In HSE06, HISS and r²SCAN the end has an electron in the stack's own bands, or on atoms further from the site. Its energy then may depend on this thin cell, so no barrier or reaction energy uses it."], "conventions": "The reaction energy is the end's less the start's. Each is this route's own local minimum, with the reactants or the products side by side, and their lowest form can lie well under it. Atoms keep their numbers in the clean stack, but for added ones and the site's own H, which follow those, and z runs across the layers. Each near atom is given in one periodic image, so a bond may cross the cell's edge. An IAO charge is an atom's charge in our DFT code's intrinsic atomic orbitals. This thin cell's gap is wider than the bulk's, so it can hold a carrier on atoms that it would leave in a thick layer.", "bonds_in_HSE06": {"broken": ["Si4–Ge10"], "formed": ["Ge10–H290"]}, "eV over the neutral passivated site alone and an electron at the conduction edge of Si₀.₇₅Ge₀.₂₅": {"top": {"HSE06": 2.3, "HISS": 2.56, "r²SCAN": 2.28}}, "paths": {"HSE06": {"distance_along_it_angstrom": [0.0, 0.46, 0.97, 1.72, 2.31, 2.57, 3.02], "uncorrected_energy_eV": [0.0, 0.07, 0.85, 1.85, 1.85, 1.85, 1.81], "lengths_angstrom": {"Si4–Ge10": [2.36, 2.35, 2.48, 3.07, 3.15, 3.14, 3.1], "Ge10–H290": [3.26, 3.15, 2.82, 2.41, 2.02, 1.87, 1.68]}}, "r²SCAN": {"distance_along_it_angstrom": [0.0, 0.37, 0.86, 1.32, 1.77, 2.46, 2.99], "uncorrected_energy_eV": [0.0, 0.03, 0.48, 1.63, 1.78, 1.76, 1.74], "lengths_angstrom": {"Si4–Ge10": [2.36, 2.35, 2.4, 2.77, 3.1, 3.16, 3.12], "Ge10–H290": [3.26, 3.21, 2.88, 2.7, 2.43, 1.97, 1.71]}}}, "hydrogen's_vibrations_in_r²SCAN": {"moving_atoms_with_all_others_held": ["H290"], "harmonic_modes_per_cm": {"start": [638, 739, 2137], "top": [240, 670, 1942], "end": [580, 911, 1435]}, "note": "The top's unstable mode needs atoms that are held here, so it isn't among these, and the top's zero-point term keeps a mode too many.", "zero_point_energy_to_add_eV": {"barrier": {"H": -0.041, "D": -0.029}, "reverse_barrier": {"H": -0.005, "D": -0.003}, "reaction_energy": {"H": -0.037, "D": -0.026}}}, "electrons_in_HSE06": {"gap of Si₀.₇₅Ge₀.₂₅, eV": 0.91, "start": {"iao_charges": {"H290": -0.12, "Si4": 0.72, "Ge10": -0.22}, "hirshfeld_spins": {"Si50": 0.02, "Si33": 0.02, "Si39": 0.02, "Si41": 0.02}}, "top": {"iao_charges": {"H290": -0.11, "Si4": 0.35, "Ge10": -0.08}, "hirshfeld_spins": {"Ge10": 0.18, "Si4": 0.18, "Si19": 0.05, "Si25": 0.04}, "localised orbitals over the valence edge of Si₀.₇₅Ge₀.₂₅": [{"eV": -0.25, "spin": "down", "filling": 1.0, "largest_shares": {"Si4": 0.31, "Ge15": 0.12, "H290": 0.06, "O110": 0.05}}, {"eV": 1.24, "spin": "up", "filling": 1.0, "largest_shares": {"Ge10": 0.16, "Si4": 0.13, "H290": 0.07, "Si19": 0.05}}]}, "end": {"iao_charges": {"H290": -0.1, "Si4": 0.45, "Ge10": 0.03}, "hirshfeld_spins": {"Si4": 0.02, "Ge10": 0.02, "Si25": 0.02, "Si33": 0.02}}}, "ends_in_HSE06": {"start": [{"atom": "H290", "bonds_angstrom": {"Si4": 1.488}}, {"atom": "Si4", "bonds_angstrom": {"H290": 1.488, "O110": 1.635, "Ge10": 2.355, "Ge15": 2.362}, "bond_angles_degrees": [103.9, 105.5, 108.2, 111.8, 112.3, 114.3]}, {"atom": "Ge10", "bonds_angstrom": {"Si4": 2.355, "Si19": 2.402, "Si18": 2.415, "Si1": 2.416}, "bond_angles_degrees": [102.4, 102.6, 108.3, 110.4, 115.8, 117.3]}], "end": [{"atom": "H290", "bonds_angstrom": {"Si4": 1.669, "Ge10": 1.684}, "bond_angles_degrees": [135.2]}, {"atom": "Si4", "bonds_angstrom": {"O110": 1.658, "H290": 1.669, "Ge15": 2.46}, "bond_angles_degrees": [95.4, 98.4, 98.5]}, {"atom": "Ge10", "bonds_angstrom": {"H290": 1.684, "Si19": 2.404, "Si18": 2.411, "Si1": 2.411}, "bond_angles_degrees": [94.6, 99.4, 104.6, 111.0, 119.0, 124.9]}]}, "near_atoms_in_HSE06_angstrom": {"start": {"H290": [0.73, -0.57, -1.06], "Si4": [0.07, -1.14, 0.15], "Ge10": [-1.17, 0.41, 1.41], "O110": [-1.04, -2.23, -0.34], "Ge15": [1.59, -2.35, 1.5], "Si1": [-2.39, 2.1, 0.2], "Si18": [0.3, 1.73, 2.81], "O109": [-1.15, 3.11, -0.07], "O115": [3.06, 1.52, -1.09], "O152": [1.14, 2.29, -2.66], "Si13": [1.68, 3.13, 1.48], "Si19": [-2.48, -1.01, 2.84], "O111": [-3.19, 1.99, -1.27], "Si3": [-1.99, -3.47, 0.16], "Si185": [2.75, 1.97, -2.59], "O155": [-1.64, -2.54, -3.35], "Si11": [-3.75, -2.4, 1.37], "Si20": [0.34, -3.73, 2.97], "Si7": [3.21, -3.55, 0.27], "O199": [3.21, 0.8, -3.61], "O117": [2.81, -4.17, -1.19], "Ge9": [-3.93, 3.1, 1.63], "Ge26": [-1.06, 3.09, 4.21], "Si25": [-3.73, 0.31, 4.33]}, "top, those over 0.1 Å from the start": {"H290": [0.0, 0.0, 0.0], "Si4": [0.35, -1.44, -0.64], "O110": [-1.16, -2.12, -0.29], "Ge15": [1.52, -2.31, 1.35]}, "end, those over 0.1 Å from the start": {"H290": [-0.2, 0.07, 0.2], "Si4": [0.29, -1.37, -0.5], "Ge10": [-1.23, 0.49, 1.47], "O110": [-1.15, -2.15, -0.27], "Ge15": [1.52, -2.31, 1.41]}}, "other_routes_in_r²SCAN": ["Its end relaxed to the start's bonds, or most of the way."], "run_times": ["r²SCAN relaxation in our DFT code (289 atoms): 197 s on 16 vCPUs (AMD EPYC).", "r²SCAN single point with a search for lower states in our DFT code, 4 runs (289 atoms): 242 to 831 s each on 32 vCPUs (AMD EPYC).", "sketches of the reaction's routes from a model of springs: 4 s on 2 vCPUs (AMD EPYC).", "searches for saddles and their ends with a learned potential, and not DFT (289 atoms): 20 s on one shared H100.", "r²SCAN single point in our DFT code, 2 runs (289 atoms): 229 to 311 s each on 32 vCPUs (AMD EPYC, Intel Xeon).", "r²SCAN relaxation of a reaction's end in our DFT code, 3 runs (289 atoms): 529 to 1,405 s each on 32 vCPUs (AMD EPYC 9755, Intel Xeon).", "r²SCAN relaxation of a reaction's end in our DFT code (289 atoms): 29 s on one H100.", "r²SCAN elastic band in our DFT code (289 atoms): 225 s on one H100.", "HSE06 relaxation in our DFT code (289 atoms): 642 s on 32 vCPUs (AMD EPYC).", "HSE06 single point with a search for lower states in our DFT code (289 atoms): 87 s on one H200.", "HSE06 relaxation of a reaction's end in our DFT code, 2 runs (289 atoms): 41 to 80 s each on one H100.", "HSE06 elastic band in our DFT code (289 atoms): 573 s on one H100.", "HSE06 single point with a search for lower states in our DFT code, 3 runs (289 atoms): 76 to 117 s each on one H100.", "HISS single point with a search for lower states in our DFT code, 4 runs (289 atoms): 94 to 131 s each on one H100.", "r²SCAN displacements of hydrogen in our DFT code, 3 runs (289 atoms): 503 to 2,202 s each on 32 vCPUs (AMD EPYC, Intel Xeon)."]}